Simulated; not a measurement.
{"title": "an adsorbed MoF₅ taking F from the terrace, and leaving as MoF₆, on Mo(110) with 1 F on the cell's terrace", "sort": "a metal adatom's uptake of a ligand, and its desorption", "process": "chemical etching, by neutral molecules or atoms in a vacuum, with no ions, light or solvent", "equation": "*MoF₅ + *F → MoF₆(g)", "notation": "A star marks an atom or group that is bound to the metal, and (g) one molecule in the gas. The adatom is written with every ligand that touches it, whether or not that also touches the terrace.", "surface": "Mo(110), with one Mo adatom as *MoF₅, and 1 further F on the terrace in each cell (0.9 per nm²). A learned potential relaxed 240 arrangements, and DFT 3 of the lowest that have just those ligands on the adatom, a further F near it and a whole terrace. The lowest that kept those ligands and the terrace in DFT began the search for paths. But the energies count from a form that r²SCAN+rVV10 puts about 0.17 eV lower. It came from a later check, which compared the minima that DFT had already met with any new ones that a learned potential proposed and DFT relaxed, with the further F at any distance. Another may be lower still.", "series": [{"series": "A metal's adatom takes a ligand from the terrace and desorbs (the element that it takes: F; the atoms of that element that it already has: 5; its other ligands, which are O atoms: 0; the atoms of that element on the cell's terrace: 1)", "what_changes": "the metal and its face", "here": "Mo on Mo(110)"}, {"series": "A metal's adatom takes a ligand from the terrace and desorbs (the metal and its face: Mo on Mo(110); the element that it takes: F; its other ligands, which are O atoms: 0; the atoms of that element on the cell's terrace: 1)", "what_changes": "the atoms of that element that it already has", "here": 5}, {"series": "A metal's adatom takes a ligand from the terrace and desorbs (the metal and its face: Mo on Mo(110); the element that it takes: F; the atoms of that element that it already has: 5; its other ligands, which are O atoms: 0)", "what_changes": "the atoms of that element on the cell's terrace", "here": 1}], "method": {"slab": "The slab was cut from the bulk crystal, with 4 atomic layers. The lowest 2 are held at the bulk's places. For this record DFT relaxed all but the 32 held atoms of the slab's 71 (Mo₆₅F₆), in a periodic cell of 10.89 by 10.89 Å at 109° (1.12 nm²) that is 22.5 Å high.", "dft": "Plane-wave PAW DFT, with a cutoff of 570 eV (around which the plane waves fade out), a 3×3 mesh of k-points centred on Γ, Gaussian smearing of 0.2 eV and a dipole correction. Each gas is one molecule in a box, at the same cutoff. Structures were converged on r²SCAN+rVV10's own forces, to 0.03 eV/Å unless a doubt says otherwise, by our optimiser, in which a learned potential only chooses the next point. Each energy is then a single point with a search for lower electronic states, magnetic ones included. The values in rev-vdW-DF2 and RPBE are such single points on r²SCAN+rVV10's structures, and not those methods' own minima or saddles. RPBE has no dispersion term, so can put a state that dispersion binds, as it does a large adsorbed molecule, far too high.", "search": "Paths were searched with the potential PET-MAD (PET-MAD-S 1.6, learned from r²SCAN without spin), with D3(BJ) added. From 2 choices of reacting atoms it relaxed 240 poses with the bonds half made, tried to climb from 0 of them to saddles, and drove the bonds from 78 other starts, and found 0 paths. The choices were of these sorts: with F pulled along the terrace; with F pulled off the terrace. A path, or another reaction altogether, may exist. Beside those counts, a second search from 20 new starts, with another learned potential, offered DFT no further path.", "zero_point_terms": "They are harmonic, from the vibrations of 11 atoms at and around the reacting bonds, with all the others held."}, "known_errors": ["This sort of step hasn't been checked against measurements. In a related check of 14 measured bonds of H, O, Cl and I atoms to metals, r²SCAN+rVV10 overbound by a mean 12% (28% in the four with a halogen), where RPBE erred by 5%.", "In 25 such steps whose site and path were searched again, from other seeds and harder, the barrier moved by a mean 0.09 eV (16%). It fell by 0.1 to 0.2 eV in four, and rose by 0.1 to 0.5 eV in six. ", "Energies are electronic ones, extrapolated to no smearing, with no zero-point, thermal or entropy terms and no spin–orbit coupling. They hold for this slab and coverage, and the slab's size wasn't varied for this case.", "The adatom stands for one that a step edge, an ion or earlier etching has supplied, and the cost of making it isn't included. Real metals often etch through a thicker reacted layer, or as dimers and trimers, which weren't calculated."], "doubts": ["Some of these results are doubtful; see the notes after them."], "reacting_bonds": {"mechanism_searched": "The adatom binds one more F, which may also stay bound to the terrace. The path ends at the adsorbed MoF₆, if that has a minimum, and the desorption is then given only as an energy.", "bonds_to_form": ["Mo65–F71"], "bonds_free_to_break_or_stay": ["Mo57–F71", "Mo60–F71"]}, "outcome": "No path for this step was found, so the barrier is unknown. The search ended thus: “The search with the potential found no path.” The product is the lowest that a separate search with the potential found, relaxed by DFT.", "values": [{"quantity": "barrier", "definition": "No path was found.", "eV": null}, {"quantity": "reaction energy", "definition": "The energy of the products apart less that of the surface before the step. It's negative where the step releases energy.", "eV": {"r²SCAN+rVV10": 5.4, "rev-vdW-DF2": 4.55, "RPBE": 3.14}, "agreement": "The slab's 2 methods with dispersion agree on the sign, and span 0.85 eV, or 16% of r²SCAN+rVV10's value. RPBE, without dispersion, has the same sign as r²SCAN+rVV10.", "zero_point_term_to_add_eV": {"r²SCAN+rVV10": 0.02}}, {"quantity": "reaction energy to the lowest adsorbed product found"}, {"quantity": "desorption energy from the lowest adsorbed product found", "definition": "The energy of the products apart less that of this adsorbed product. No barrier to it was searched for.", "eV": {"r²SCAN+rVV10": 3.39, "rev-vdW-DF2": 2.59, "RPBE": 1.41}, "agreement": "The slab's 2 methods with dispersion agree on the sign, and span 0.80 eV, or 24% of r²SCAN+rVV10's value. RPBE, without dispersion, has the same sign as r²SCAN+rVV10."}], "states": {"about": "All of these are r²SCAN+rVV10's, unless a key names another method. An atom's number is its place in the cell, and a bonded neighbour is any atom within about 1.3 times the sum of the covalent radii, which at a saddle can be a mere contact. Energies count from the surface before the step, with any arriving gas far away. Atoms' moments are Hirshfeld's. Where a molecule has no bound empty level, its LUMO is a state of its box. A d band's centre is taken from 10 eV below the Fermi level to 5 eV above. The dipole is the whole cell's, and is positive where its positive end is on top.", "in_order": [{"state": "the surface before the step", "is": "a minimum", "energy_eV": 0.0, "lengths_Å": {"Mo65–F71": 5.2, "Mo57–F71": 3.77, "Mo60–F71": 4.99}, "bonded_neighbours_Å": {"Mo57": "10 Mo at 2.61 to 3.17", "Mo60": "10 Mo at 2.63 to 3.15", "Mo65": "F68 1.89, F70 2.04, F67 2.04, F66 2.06, F69 2.07, Mo52 2.66, Mo53 2.66, Mo49 2.90, Mo56 2.96", "F71": "Mo62 2.14, Mo50 2.26, Mo61 2.26"}, "bader_charges_e": {"Mo57": -0.02, "Mo60": -0.02, "Mo65": 1.8, "F71": -0.73}, "moments_muB": {"cell": 1.19, "Mo57": 0.01, "Mo60": 0.0, "Mo65": 1.06, "F71": 0.0}, "work_function_eV": 5.73, "d_band_centres_from_the_fermi_level_eV": {"Mo57": -0.36, "Mo60": -0.35, "Mo65": 0.06}, "dipole_e_Å": -0.56}, {"state": "the surface after the step", "is": "a minimum", "bonded_neighbours_Å": {"Mo57": "10 Mo at 2.65 to 3.14", "Mo60": "10 Mo at 2.65 to 3.14"}, "bader_charges_e": {"Mo57": -0.07, "Mo60": -0.07}, "work_function_eV": 4.74, "dipole_e_Å": 0.08}, {"state": "the leaving gas", "is": "a molecule of MoF₆", "lengths_Å": {"Mo65–F71": 1.83}, "bonded_neighbours_Å": {"Mo65": "F68 1.83, F70 1.83, F67 1.83, F69 1.83, F71 1.83, F66 1.83", "F71": "Mo65 1.83"}, "bader_charges_e": {"Mo65": 3.25, "F71": -0.54}, "homo_lumo_gap_eV": {"r²SCAN+rVV10": 4.87}}]}, "structures": {"about": "Positions in Å of the reacting groups and the atoms that hold them, with the vacuum along +z. The minima and saddles are r²SCAN+rVV10's. The slab is periodic in its plane, so two bonded atoms may be printed a cell apart.", "the surface before the step": "Mo49 3.75 5.05 12.70; Mo50 2.77 7.67 12.61; Mo52 4.49 2.49 12.65; Mo53 6.41 5.21 12.65; Mo56 7.23 2.59 12.71; Mo57 9.12 5.13 12.56; Mo60 9.98 2.57 12.57; Mo61 0.95 5.10 12.61; Mo62 -0.05 7.73 12.61; Mo65 5.45 3.85 14.72; F66 7.13 2.66 14.81; F67 6.64 5.50 14.74; F68 5.44 3.85 16.62; F69 3.77 5.04 14.80; F70 4.29 2.17 14.74; F71 1.25 6.82 14.05", "the surface after the step": "Mo49 3.63 5.13 12.59; Mo50 2.72 7.70 12.59; Mo52 -6.35 2.57 12.59; Mo53 -4.54 5.13 12.59; Mo56 -3.63 2.57 12.59; Mo57 -1.82 5.13 12.59; Mo60 -0.91 2.57 12.59; Mo61 0.91 5.13 12.59; Mo62 0.00 7.70 12.59"}, "notes_on_the_results": {"doubts": ["Another form of this site rearranged as DFT relaxed it, and ended 0.40 eV below the one from which the first paths were sought."]}, "run_times": ["search for an adatom's site with the learned potential PET-MAD and D3(BJ), 2 runs (71 atoms): 725 to 954 s each on 16 vCPUs (AMD EPYC).", "r²SCAN+rVV10 relaxation, with the learned potential PET-MAD choosing the steps, 6 runs (64 to 71 atoms): 154 to 982 s each on 16 vCPUs (AMD EPYC, AMD EPYC 9755, Intel Xeon).", "r²SCAN+rVV10 single point, with a search for lower electronic states, 6 runs (64 to 71 atoms): 764 to 1,660 s each on 16 vCPUs (AMD EPYC, AMD EPYC 9755, Intel Xeon).", "r²SCAN+rVV10 relaxation, with the learned potential PET-MAD choosing the steps, 5 runs (71 atoms): 796 to 3,123 s each on 32 vCPUs (AMD EPYC, AMD EPYC 9755).", "r²SCAN+rVV10 single point, with a search for lower electronic states, 5 runs (71 atoms): 460 to 867 s each on 32 vCPUs (AMD EPYC, AMD EPYC 9755).", "r²SCAN+rVV10 relaxations of a molecule in the DFT code, from several shapes and spins (7 atoms): 48 s on 8 vCPUs (AMD EPYC).", "search for the step's paths with the learned potential PET-MAD and D3(BJ), 2 runs (71 atoms): 5,525 to 11,718 s each on 16 vCPUs (AMD EPYC).", "starts for a second search with the learned potential PET-MAD and D3(BJ), 2 runs (71 atoms): 439 to 504 s each on 8 vCPUs (AMD EPYC).", "searches for saddles and their ends with a learned potential, and not DFT, 2 runs (71 atoms): 190 to 195 s each on one shared H100.", "search for the lowest product with the learned potential PET-MAD and D3(BJ) (71 atoms): 143 s on 16 vCPUs (AMD EPYC).", "r²SCAN+rVV10 relaxation of a molecule in the DFT code, with the learned potential PET-MAD choosing the steps, 2 runs (7 atoms): 38 to 40 s each on 8 vCPUs (AMD EPYC).", "r²SCAN+rVV10 single point of a molecule in the DFT code, with a search for lower electronic states, 2 runs (7 atoms): 49 s each on 8 vCPUs (AMD EPYC).", "rev-vdW-DF2 single point of a molecule in the DFT code, with a search for lower electronic states (7 atoms): 27 s on 8 vCPUs (AMD EPYC).", "RPBE single point of a molecule in the DFT code, with a search for lower electronic states (7 atoms): 18 s on 8 vCPUs (AMD EPYC).", "rev-vdW-DF2 single point, with a search for lower electronic states, 2 runs (71 atoms): 288 to 369 s each on 32 vCPUs (AMD EPYC 9755).", "RPBE single point, with a search for lower electronic states, 2 runs (71 atoms): 221 to 290 s each on 32 vCPUs (AMD EPYC 9755).", "rev-vdW-DF2 single point, with a search for lower electronic states (64 atoms): 407 s on 16 vCPUs (AMD EPYC).", "RPBE single point, with a search for lower electronic states (64 atoms): 394 s on 16 vCPUs (Intel Xeon).", "r²SCAN+rVV10 force constants by finite differences in the DFT code (64 atoms): 960 s on 16 vCPUs (AMD EPYC).", "r²SCAN+rVV10 force constants by finite differences in the DFT code (7 atoms): 248 s on 8 vCPUs (AMD EPYC).", "r²SCAN+rVV10 force constants by finite differences in the DFT code (71 atoms): 5,383 s on 32 vCPUs (AMD EPYC 9755)."]}